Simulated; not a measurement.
{"formula": "Nb2Co2InBi", "space_group": "I-42d", "property": "Bader charges", "method": {"name": "r²SCAN, with Bader's analysis of the density", "program": "our DFT code", "known_error": "In our tests on over 100 crystals, our DFT code's and VASP's mean charges of an element differed by 0.01 e in the median, and by about 0.3 e at most, in perchlorates, where our DFT code's match a calculation with all the electrons."}, "notes": ["A Bader charge is not an oxidation state: in a salt it's usually smaller, and in an alloy it also counts how the atoms share the space.", "Our own script averages the atoms' charges, and gives any maximum of the density on a bond between two like atoms of a non-metal or metalloid to those atoms.", "The values leave out spin–orbit coupling.", "The remaining notes are on the crystal's structure and ground state.", "r²SCAN puts the magnetic metals Cr, Fe and Co too low in energy beside many of their compounds, so one that has been made can seem unstable, most of all where that element is among its competing phases.", "In an intermetallic compound, boride, carbide or silicide of a transition metal, the gap in r²SCAN can be too wide as well as too narrow."], "values": {"mean_charges_e": {"Nb": 1.09, "Co": -0.91, "In": -0.05, "Bi": -0.31}, "mean_basin_volumes_Å3": {"Nb": 16.1, "Co": 15.5, "In": 20.0, "Bi": 24.2}}, "structure": {"cell": {"a": 5.987, "c": 11.994}, "sites": [["Nb", "8c", 0, 0, 0.2446], ["Co", "8d", 0.2515, 0.25, 0.125], ["In", "4a", 0, 0, 0], ["Bi", "4b", 0, 0, 0.5]], "relaxed_in": "r²SCAN", "starting_structure": "a calculated one from the Open Quantum Materials Database"}, "ground_state": {"method": "r²SCAN", "program": "our DFT code", "energy_above_hull_meV_per_atom": 58, "magnetic_order": "none"}, "run_times": {"this_property": ["Our DFT code, r²SCAN single point with Bader charges (12 atoms, 200 k-points): 45 s on 4 vCPUs (AMD EPYC)."]}}